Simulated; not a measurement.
{"formula": "La5NS4", "space_group": "R-3m", "property": "plasma frequency and Fermi velocity", "method": {"name": "r²SCAN", "program": "The DFT code and BoltzTraP2 26.3.1", "known_error": "In our tests on 28 metals, its plasma frequencies missed the measured ones by 13% in the median and were mostly too high, most of all in the magnets Fe and FeSn, at 1.7 and 2.6 times the measured."}, "notes": ["BoltzTraP2 interpolated the bands from 1633 irreducible k-points. The sums over the Fermi surface are at 300 K, without spin–orbit coupling. The plasma frequency is Drude's, unscreened. All electrons are taken to have one mean free path λ, which isn't calculated. Correlations that make electrons heavier are left out."], "structure": {"cell": {"a": 4.029, "c": 51.166}, "sites": [["La", "3a", 0, 0, 0], ["La", "6c", 0, 0, 0.1935], ["La", "6c", 0, 0, 0.4022], ["N", "3b", 0, 0, 0.5], ["S", "6c", 0, 0, 0.1037], ["S", "6c", 0, 0, 0.2987]], "relaxed_in": "r²SCAN", "starting_structure": "a calculated one, made by putting other elements into a structure from the Materials Project or the Crystallography Open Database and relaxing it with the learned potential PET-OMat"}, "values": {"plasma_frequency_eV": 4.42, "rms_fermi_velocity_1e5_m_per_s": 6.33, "resistivity_times_mean_free_path_1e-16_ohm_m2": 17.3, "lowest_plasma_frequency_eV": 4.26, "highest_plasma_frequency_eV": 4.71, "resistivity_times_mean_free_path_along_best_axis_1e-16_ohm_m2": 15.5, "resistivity_times_mean_free_path_along_worst_axis_1e-16_ohm_m2": 18.3}, "ground_state": {"method": "r²SCAN", "program": "dft", "energy_above_hull_meV_per_atom": 24, "magnetic_order": "none"}, "notes_on_the_results": {"notes": ["The plasma frequency is 4.26 eV in the ab plane and 4.71 along c, with a root mean square of 4.42. On their own k-mesh, these sums have 0.45 states per eV and atom at the Fermi level.", "The resistivity times λ is 18.3 × 10⁻¹⁶ Ω m² in the ab plane and 15.5 along c, with a harmonic mean of 17.3."]}, "run_times": {"this_property": ["r²SCAN single point with band energies (10 atoms, 200 k-points, bands at 40 k-points): 19 s on 4 vCPUs (AMD EPYC).", "r²SCAN single point with band energies, 8 runs (10 atoms, 200 k-points): from 11 s (bands at 111 k-points) to 88 s (bands at 1,633 k-points) on 16 vCPUs, summing to 3.5 min.", "BoltzTraP2, band interpolation and Boltzmann transport, 5 runs (10 atoms, 5 bands): from 6 s (40 irreducible k-points) to 18 s (1,633 irreducible k-points) on 4 vCPUs (Intel Xeon), summing to 45 s.", "Together these used 61 vCPU-minutes."]}}